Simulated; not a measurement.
{"material": "amorphous In₇₇Ga₁₇Sn₆ oxide", "family": "amorphous oxide semiconductors", "design": {"base": "In", "second": "Sn", "second_percent": 6, "third": "Ga", "third_percent": 17, "fourth": null, "fourth_percent": 0}, "nominal_atomic_percent": {"Ga": 6.72, "In": 30.43, "O": 60.47, "Sn": 2.37}, "method": "One cell of this glass, which learned potentials quenched from the melt and DFT then relaxed. One cell's values scatter about the glass's. Springs kept the hot anions from pairing. So fast a quench leaves more disorder than a real glass has, and the composition may really crystallise or unmix. VASP then calculated the cells in r²SCAN+rVV10 at one k-point, without spin. A cell counts as relaxed if no force is over 0.15 eV/Å. A learned potential proposes how the ions follow a strain or a field, and directions in which it slides are pinned. That can leave one cell's modulus a fifth too high. The moduli are Voigt's averages, an upper bound. Neighbours are counted within 1.32 times the cation's usual distance to its three nearest anions, and their means are over the cations. The mean bond length averages each kind of bond's median. The formation energy is from the elements' crystals and molecules, whose runs had their own cutoff and k-meshes, with no correction. The electrons' responses are plain r²SCAN's. The spectrum is of independent electrons on a finer mesh, with the empty bands raised by HSE06's shift. Tauc's line is fitted where α is 30,000 to 200,000 per cm, and no gap is given where it ends well below the cells' lowest transitions. The index is at 633 nm, from ε∞ in a finite field, with that spectrum's dispersion.", "check_against_measurements": {"summary": "Against measurements on dense films and bulk glasses of oxides and oxynitrides, this method's mean error, and its root-mean-square error in a change, were: density 1% low and 5% (45 cases); Young's modulus 18% low and 21% (29 cases); index 1% high and 3% (34 cases); dielectric constant κ 3% low and 37% (76 cases); Tauc gap 13% low and 23% (31 cases, and 1 with no value). Over amorphous materials of all sorts, they were 1% high and 2% for 50 bond lengths, and 1% high and 13% for 53 coordination numbers. No formation energy or thermal conductivity was compared.", "properties": {"density": {"bar": "met", "least_change_taken_as_resolved": "12%"}, "Young's modulus": {"bar": "missed, with an error in a change of 21% (23% among films), against a bar of 11% and 64% for predicting no change", "least_change_taken_as_resolved": "26%"}, "refractive index": {"bar": "missed, with an error in a change of 4.1% among films, against a bar of 3.5% and 19% for predicting no change", "least_change_taken_as_resolved": "7%"}, "dielectric constant κ": {"bar": "missed, with an error in a change of 37% (45% among films), against a bar of 15% and 90% for predicting no change", "least_change_taken_as_resolved": "57%"}, "mean bond length": {"bar": "missed, with an error in a change of 2.7% among films, against a bar of 2% and 22% for predicting no change", "least_change_taken_as_resolved": "4%"}, "mean coordination number": {"bar": "missed, with an error in a change of 13% (15% among films), against a bar of 10% and 69% for predicting no change", "least_change_taken_as_resolved": "17%"}}}, "atoms_in_the_cell": {"Ga": 7, "In": 31, "O": 61, "Sn": 2}, "density_g_per_cm3": 6.638, "youngs_modulus_gpa": 115.935, "mean_coordination": 5.55, "mean_bond_length_angstrom": 2.124, "formation_energy_ev_per_atom": -1.798, "bulk_modulus_gpa": 116.067, "shear_modulus_gpa": 43.47, "failures": [], "structure_from_the_learned_potential": {"cubic_cell_side_angstrom": 10.976, "positions_angstrom": {"Ga": [[10.191, 3.375, 2.522], [8.321, 0.089, 6.851], [5.879, 8.059, 2.676], [2.627, 10.69, 10.647], [2.698, 9.706, 7.832], [9.172, 1.11, 4.345], [4.699, 5.22, 6.066]], "In": [[2.565, 1.108, 5.36], [4.938, 8.511, 10.48], [0.13, 0.535, 8.903], [8.511, 8.766, 9.138], [4.177, 4.82, 2.208], [1.935, 1.797, 1.611], [9.552, 2.784, 10.474], [7.51, 0.871, 1.827], [8.676, 9.04, 3.643], [5.798, 0.403, 9.152], [2.553, 7.25, 1.791], [10.584, 3.255, 6.278], [1.377, 4.692, 0.404], [10.368, 10.153, 1.072], [9.622, 5.352, 8.629], [5.851, 2.915, 4.469], [0.192, 6.426, 3.695], [6.836, 5.597, 10.15], [0.879, 7.801, 9.747], [4.863, 2.476, 0.225], [7.51, 3.082, 7.45], [3.157, 10.218, 2.51], [2.562, 2.514, 8.407], [2.181, 4.127, 4.54], [2.969, 8.453, 5.012], [7.585, 4.524, 2.415], [9.537, 6.719, 0.758], [5.984, 8.33, 7.259], [5.884, 10.662, 4.566], [1.831, 6.305, 7.047], [10.308, 8.581, 6.516]], "O": [[10.569, 2.574, 8.387], [6.785, 10.124, 6.314], [9.87, 8.312, 2.154], [9.662, 10.147, 7.895], [0.302, 2.955, 1.124], [1.782, 1.332, 10.067], [9.771, 0.685, 10.584], [2.071, 4.309, 9.438], [3.149, 3.392, 1.047], [1.431, 9.756, 9.33], [8.924, 4.735, 6.732], [9.693, 7.327, 4.911], [3.201, 6.428, 5.493], [4.1, 9.122, 6.738], [7.588, 5.96, 1.056], [9.392, 0.233, 2.614], [3.195, 8.965, 0.715], [7.201, 7.553, 3.958], [3.999, 10.117, 9.389], [9.345, 10.329, 5.212], [2.129, 0.473, 7.366], [10.934, 6.865, 8.026], [4.463, 1.985, 9.144], [4.255, 4.313, 4.412], [0.756, 6.792, 0.59], [4.601, 9.172, 3.675], [1.769, 2.877, 6.35], [8.912, 1.783, 6.169], [4.5, 6.775, 2.679], [5.361, 6.877, 9.183], [6.553, 9.368, 9.08], [7.321, 1.47, 3.914], [2.646, 7.16, 8.843], [8.034, 3.934, 9.306], [1.351, 10.728, 1.308], [6.058, 6.457, 6.325], [6.316, 8.337, 0.927], [10.05, 8.718, 10.508], [9.843, 5.211, 2.587], [7.407, 4.65, 4.419], [5.769, 3.408, 2.217], [7.441, 1.123, 8.168], [1.811, 5.203, 2.689], [5.231, 4.367, 10.278], [8.246, 7.802, 7.066], [6.941, 10.014, 2.878], [3.738, 0.664, 1.064], [1.435, 8.595, 6.63], [3.573, 4.844, 7.498], [10.294, 4.821, 10.536], [4.606, 1.241, 4.815], [8.616, 2.855, 1.559], [10.297, 2.611, 4.166], [3.328, 5.941, 0.379], [2.101, 2.252, 3.63], [8.487, 6.77, 9.696], [0.611, 5.174, 5.503], [5.839, 3.619, 6.447], [6.465, 1.132, 0.107], [1.577, 7.953, 3.45], [2.243, 10.359, 4.34]], "Sn": [[7.915, 6.305, 5.5], [3.763, 5.502, 9.416]]}}, "structure_relaxed_by_dft": {"cubic_cell_side_angstrom": 10.959, "positions_angstrom": {"Ga": [[10.174, 3.38, 2.516], [8.32, 0.081, 6.835], [5.884, 8.052, 2.657], [2.62, 10.678, 10.624], [2.687, 9.684, 7.82], [9.167, 1.112, 4.338], [4.689, 5.211, 6.054]], "In": [[2.55, 1.112, 5.362], [4.913, 8.485, 10.444], [0.139, 0.546, 8.874], [8.496, 8.75, 9.127], [4.185, 4.798, 2.197], [1.929, 1.8, 1.607], [9.53, 2.774, 10.462], [7.486, 0.867, 1.823], [8.669, 9.026, 3.654], [5.774, 0.398, 9.116], [2.569, 7.23, 1.791], [10.563, 3.27, 6.264], [1.366, 4.688, 0.403], [10.342, 10.128, 1.069], [9.605, 5.34, 8.622], [5.849, 2.908, 4.479], [0.186, 6.449, 3.67], [6.819, 5.584, 10.142], [0.895, 7.785, 9.752], [4.851, 2.462, 0.22], [7.506, 3.076, 7.442], [3.115, 10.184, 2.5], [2.556, 2.535, 8.392], [2.175, 4.131, 4.53], [2.973, 8.441, 5.011], [7.566, 4.518, 2.411], [9.514, 6.707, 0.76], [5.978, 8.307, 7.249], [5.852, 10.636, 4.564], [1.817, 6.284, 7.041], [10.297, 8.563, 6.517]], "O": [[10.543, 2.596, 8.376], [6.809, 10.064, 6.274], [9.87, 8.281, 2.174], [9.654, 10.13, 7.893], [0.295, 2.948, 1.115], [1.779, 1.352, 10.054], [9.758, 0.675, 10.555], [2.043, 4.333, 9.415], [3.134, 3.394, 1.034], [1.414, 9.742, 9.324], [8.906, 4.736, 6.721], [9.684, 7.317, 4.911], [3.196, 6.418, 5.49], [4.108, 9.128, 6.718], [7.556, 5.963, 1.065], [9.372, 0.229, 2.607], [3.178, 8.946, 0.698], [7.204, 7.519, 3.937], [3.985, 10.101, 9.355], [9.374, 10.314, 5.207], [2.083, 0.469, 7.359], [10.924, 6.853, 8.034], [4.445, 1.98, 9.117], [4.255, 4.303, 4.391], [0.761, 6.784, 0.607], [4.584, 9.154, 3.657], [1.762, 2.887, 6.343], [8.912, 1.787, 6.162], [4.517, 6.75, 2.666], [5.363, 6.858, 9.142], [6.54, 9.354, 9.061], [7.303, 1.46, 3.915], [2.665, 7.173, 8.82], [8.015, 3.922, 9.303], [1.337, 10.716, 1.304], [6.05, 6.449, 6.302], [6.303, 8.342, 0.899], [10.028, 8.691, 10.504], [9.822, 5.215, 2.578], [7.418, 4.62, 4.419], [5.765, 3.372, 2.206], [7.407, 1.115, 8.131], [1.805, 5.207, 2.685], [5.217, 4.351, 10.259], [8.248, 7.772, 7.066], [6.929, 9.989, 2.876], [3.738, 0.662, 1.069], [1.44, 8.571, 6.623], [3.556, 4.82, 7.488], [10.265, 4.823, 10.541], [4.613, 1.246, 4.918], [8.596, 2.844, 1.556], [10.292, 2.618, 4.162], [3.342, 5.945, 0.365], [2.11, 2.249, 3.623], [8.464, 6.756, 9.68], [0.601, 5.179, 5.493], [5.83, 3.624, 6.452], [6.458, 1.118, 0.088], [1.593, 7.96, 3.44], [2.239, 10.349, 4.344]], "Sn": [[7.91, 6.287, 5.492], [3.76, 5.497, 9.393]]}}, "run_times": ["melt and quench on the learned potential PET-MAD-S 1.6 (with VASP's single points, to correct its pressure), 6 runs (99 to 104 atoms): 2,659 to 4,473 s each on 16 vCPUs (AMD EPYC, Intel Xeon).", "r²SCAN+rVV10 relaxation in VASP, 6 runs (99 to 104 atoms): 1,041 to 6,748 s each on 16 vCPUs (AMD EPYC, Intel Xeon).", "r²SCAN response to a field in VASP, 4 runs (99 to 101 atoms): 2,753 to 4,025 s each on 16 vCPUs (AMD EPYC).", "r²SCAN+rVV10 force constants in VASP, 4 runs (99 to 101 atoms): 1,755 to 2,564 s each on 16 vCPUs (AMD EPYC).", "r²SCAN+rVV10 elastic constants in VASP, 6 runs (99 to 104 atoms): 2,778 to 3,541 s each on 16 vCPUs (AMD EPYC).", "HSE06 levels in VASP, 4 runs (99 to 101 atoms): 289 to 366 s each on 16 vCPUs (AMD EPYC, Intel Xeon).", "r²SCAN optical spectrum in VASP, 4 runs (99 to 101 atoms): 1,193 to 1,421 s each on 16 vCPUs (AMD EPYC, Intel Xeon)."]}